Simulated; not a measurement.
{"what": "The passage of one Au atom through graphene with a six-atom hole (one ring) whose 6 rim atoms each carry one H.", "series": ["Metals through graphene with a six-atom hole (one ring) whose 6 rim atoms each carry one H (the metal changes)", "Au through openings in graphene (the opening changes)", "Au through sheets with a six-atom hole (one ring) whose 6 rim atoms each carry one H (the sheet changes)"], "method": "Plane-wave PAW DFT in our DFT code, with a smooth cutoff about 510 eV, Gaussian smearing of 0.05 eV, a dipole correction and a search for lower electronic states at each minimum and top. Structures, and every value that names no other method, are from r²SCAN+rVV10 on a shifted 2×2 k-mesh, at its own lattice constant. The values of HSE06+rVV10, rev-vdW-DF2, RPBE are single points at those structures, and not their own minima or saddles. HSE06's rVV10 has our DFT code's own fitted damping. RPBE has no dispersion. Each value under energies includes the change that r²SCAN+rVV10 gave on a shifted 4×4 k-mesh. The periodic cell is neutral, with one guest, and the sheet free-standing, with no substrate, metal film or field. Energies are static, with no zero-point or thermal terms, and with collinear spin and no spin–orbit coupling.", "search": "The learned potential PET-MAD-S 1.6 proposed the structures: it dropped the atom on up to ten spots of each face (or of one, where they're alike) and put it at 16 random places in the sheet, all within 3.4 Å of the defect's middle, and relaxed 14 ways through, of which 3 had their minima relaxed in DFT. The minima and tops given here were then relaxed in r²SCAN+rVV10, with every atom free and the cell fixed, the tops by a climbing elastic band. The atom was also dropped into the widest channel in r²SCAN+rVV10 itself. The path is the lowest over all those hops, which may be joined through copies by symmetry. Hops that looked far lower than the highest weren't climbed. No path was tried on which the atom stays behind in place of one of the sheet's, so a lower route may exist.", "lab_check": "The barriers are unchecked, as we found no measured one for a metal's passage through a known opening. Against related measurements, mostly on supported sheets or bulk crystals, r²SCAN+rVV10 missed two of our marks. Taking a top under the free atom's energy plus 0.3 eV as passable, it gave 4 of 5 reported outcomes (3 of them inferred with DFT's help), but not the only one that was blocked, Au at bilayer silica. For K on graphene it gave a binding 46% (0.46 eV) stronger, and a height just over 7% lower, than those on graphite, against marks of 25% and 7%. It met our marks on 6 bond lengths in graphene's holes (1.2% off on average; 4 are EXAFS fits of N-doped carbon powders) and on adatoms' sites and magnetism (5 of 6 right, but not Co's site).", "known_errors": "The search can miss a lower path or minimum. A second one, with other random starts and twice the effort, moved 5 of 58 random cases' barriers by over 0.1 eV: one down by 0.4 eV (53%), and four up by 8 to 14%. Another learned potential led DFT to a barrier over 0.1 eV lower in 2 of 27 (by 4 to 5%), and to such a deeper minimum in 1 of 28 (by 7% of its binding). Cells about twice as large moved 10 barriers by 0.05 eV on average (1.5% of their mean, but 45% of the smallest), and their binding energies by up to 7%, though the cases that depend most on the k-mesh weren't among them. In 4 cases VASP, on the same structures, differed by up to 0.02 eV in the barrier (at most 8%) and up to 0.13 eV in the binding energy (29% of that one).", "definitions": "A minimum counts if the guest has pulled none of the sheet's atoms from its place and lies within 4.2 Å of the defect's axis, or else only where no other was found. A landing is the lowest such one that an atom dropped from that side relaxed into, which can lie within the sheet, or at which the proposed paths stopped at over 0.5 Å from the middle on that side, if the way from there has the same top. A barrier is the path's top over that landing, so it leaves out the energy to get away again afterwards. The binding energy is the free atom's and the empty sheet's, less that of the deepest minimum that counts, which needn't lie on the path. A height is over the sheet's middle plane, as that lies about the atom. The solid metal is fcc Au.", "empty_sheet": {"cell": "C66H6", "unstrained_lattice_constant_A": 2.455, "faces_are_alike": true, "widest_straight_channel_radius_to_the_nuclei_A": 1.82, "buckling_A": 0.02, "cell_moment_muB": {"r²SCAN+rVV10": 0.0, "HSE06+rVV10": 0.0, "rev-vdW-DF2": 0.0, "RPBE": 0.0}, "work_function_of_the_upper_face_eV": 4.26, "about": "This is the lowest form that was found from starts near the plain cut. One whose atoms have hopped to other sites could be lower.", "largest_move_as_the_opening_relaxed_A": 0.13}, "free_atom_moment_muB": {"r²SCAN+rVV10": 1.0, "HSE06+rVV10": 1.0, "rev-vdW-DF2": 1.0, "RPBE": 1.0}, "energies": {"barrier_from_above_eV": {"r²SCAN+rVV10": 1.53, "HSE06+rVV10": 1.69, "rev-vdW-DF2": 1.54, "RPBE": 1.65}, "binding_energy_eV": {"r²SCAN+rVV10": 0.9, "HSE06+rVV10": 0.63, "rev-vdW-DF2": 0.78, "RPBE": 0.21}, "top_over_the_free_atom_eV": {"r²SCAN+rVV10": 0.64, "HSE06+rVV10": 1.06, "rev-vdW-DF2": 0.76, "RPBE": 1.44}, "deepest_minimum_over_the_solid_metal_eV": {"r²SCAN+rVV10": 2.92}, "top_over_the_solid_metal_eV": {"r²SCAN+rVV10": 4.45}, "deepest_minimum_over_an_adatom_on_the_perfect_sheet_eV": {"r²SCAN+rVV10": -0.39, "HSE06+rVV10": -0.32, "rev-vdW-DF2": -0.41, "RPBE": -0.42}, "top_over_an_adatom_on_the_perfect_sheet_eV": {"r²SCAN+rVV10": 1.14, "HSE06+rVV10": 1.37, "rev-vdW-DF2": 1.14, "RPBE": 1.23}}, "agreement": {"barrier_from_above": "The 4 functionals span 0.16 eV (10% of r²SCAN+rVV10's value), and agree on the sign.", "binding_energy": "The 4 functionals span 0.69 eV (77% of r²SCAN+rVV10's value), and agree on the sign.", "top_over_the_free_atom": "The 4 functionals span 0.80 eV (125% of r²SCAN+rVV10's value), and agree on the sign."}, "rates": {"about": "log₁₀ of the passages a second of an atom at the upper landing, by Arrhenius's law with an assumed, and not calculated, attempt frequency of 10¹³ per second. It leaves out getting away on the far side, and the atom's leaving by easier ways.", "at_100_C": {"r²SCAN+rVV10": -7.7, "HSE06+rVV10": -9.8, "rev-vdW-DF2": -7.8, "RPBE": -9.3, "spread_in_decades": 2.2}, "at_400_C": {"r²SCAN+rVV10": 1.5, "HSE06+rVV10": 0.3, "rev-vdW-DF2": 1.5, "RPBE": 0.6, "spread_in_decades": 1.2}}, "landing_from_above": {"height_A": 2.12, "nearest_neighbours_A": {"C": [2.14]}, "guest_hirshfeld_moment_muB": 0.44, "guest_bader_charge_e": -0.09, "largest_move_of_a_sheet_atom_A": 0.27, "cell_moment_muB": {"r²SCAN+rVV10": 1.0, "HSE06+rVV10": 1.0, "rev-vdW-DF2": 0.98, "RPBE": 1.0}, "work_function_of_the_upper_face_eV": 4.54}, "top_of_the_path": {"height_A": -0.0, "nearest_neighbours_A": {"H": [2.03, 2.03, 2.03, 2.03, 2.19, 2.19]}, "guest_hirshfeld_moment_muB": 0.46, "guest_bader_charge_e": -0.03, "largest_move_of_a_sheet_atom_A": 1.09, "cell_moment_muB": {"r²SCAN+rVV10": 1.0, "HSE06+rVV10": 1.0, "rev-vdW-DF2": 0.99, "RPBE": 1.0}, "work_function_of_the_upper_face_eV": 4.41, "energy_of_bending_the_sheet_alone_eV": 0.63}, "path": {"about": "From above to below, in r²SCAN+rVV10, without the finer mesh. Energies count from the landing from above, and the images' include the smearing's entropy.", "steps": [{"minimum_eV": 0.0, "height_A": 2.12, "nearest_neighbours_A": {"C": [2.14]}}, {"hop": "climbed", "top_eV": 1.53, "images_height_A": [2.12, 1.87, 1.99, 1.94, 1.47, -0.0, -1.53, -1.96, -2.12], "images_eV": [0.0, 0.15, 0.02, 0.05, 0.58, 1.53, 0.55, 0.05, 0.0], "images_cell_moment_muB": [1.0, 1.0, 1.0, 1.0, 1.0, 1.0, 1.0, 1.0, 1.0], "its_dips_relaxed": [{"minimum_eV": 0.0, "height_A": 2.13, "nearest_neighbours_A": {"C": [2.14]}}]}, {"minimum_eV": 0.0, "height_A": -2.12, "nearest_neighbours_A": {"C": [2.14]}}], "crosses_this_far_from_the_axis_A": 0.0, "higher_paths_tops_eV": [1.6, 1.6]}, "structures": {"about": "Cartesian positions in Å, from r²SCAN+rVV10, of the guest and of 24 of the sheet's atoms about its way.", "cell": [[14.728, 0.0, 0.0], [-7.364, 12.755, 0.0], [0.0, 0.0, 14.0]], "empty": ["C -1.22 3.55 0.00", "C 0.00 2.89 -0.01", "C 2.47 -2.83 0.00", "C 2.51 -1.45 0.00", "C 2.51 1.45 -0.01", "C 3.69 0.72 0.00", "C 1.22 3.55 -0.01", "C 2.47 2.83 -0.01", "C 3.69 -0.72 0.00", "C -3.69 0.72 0.00", "C -2.47 -2.83 0.01", "C -1.22 -3.55 0.01", "C -3.69 -0.72 0.00", "C -2.51 -1.45 0.01", "C -2.50 1.45 0.00", "C -2.47 2.83 0.00", "C 0.00 -2.89 0.01", "C 1.22 -3.55 0.00", "H -1.57 -0.91 0.01", "H -1.57 0.91 0.00", "H 0.00 1.82 -0.01", "H 1.57 0.91 -0.01", "H 1.57 -0.91 0.00", "H 0.00 -1.82 0.01"], "landing_from_above": ["Au 0.01 2.18 2.23", "C -1.24 3.56 0.08", "C 0.00 2.84 0.19", "C 2.47 -2.83 0.00", "C 2.50 -1.44 -0.01", "C 2.51 1.45 0.02", "C 3.69 0.72 -0.02", "C 1.24 3.56 0.08", "C 2.47 2.84 0.00", "C 3.69 -0.72 -0.02", "C -3.69 0.72 -0.01", "C -2.47 -2.83 0.02", "C -1.22 -3.55 0.01", "C -3.69 -0.72 0.00", "C -2.50 -1.45 0.01", "C -2.51 1.45 0.04", "C -2.47 2.84 0.01", "C 0.00 -2.89 0.03", "C 1.22 -3.55 0.01", "H -1.57 -0.91 0.00", "H -1.58 0.91 0.13", "H 0.00 1.86 -0.28", "H 1.58 0.91 0.11", "H 1.57 -0.90 -0.03", "H 0.00 -1.81 0.07"], "top_of_the_path": ["Au 0.00 0.00 0.00", "C -1.23 3.57 0.53", "C 0.00 2.95 0.75", "C 2.48 -2.84 -0.42", "C 2.55 -1.45 -0.44", "C 2.55 1.45 0.44", "C 3.69 0.72 0.11", "C 1.23 3.57 0.53", "C 2.48 2.84 0.42", "C 3.69 -0.72 -0.11", "C -3.69 0.72 0.11", "C -2.48 -2.84 -0.42", "C -1.23 -3.57 -0.53", "C -3.69 -0.72 -0.11", "C -2.55 -1.45 -0.44", "C -2.55 1.44 0.44", "C -2.48 2.84 0.42", "C 0.00 -2.95 -0.75", "C 1.23 -3.57 -0.53", "H -1.68 -0.87 -0.74", "H -1.67 0.87 0.74", "H 0.00 1.91 1.07", "H 1.68 0.87 0.75", "H 1.68 -0.87 -0.74", "H 0.00 -1.91 -1.07"]}, "run_times": ["relaxation with r²SCAN+rVV10 in our DFT code (2 atoms): 4 s on 8 vCPUs (AMD EPYC).", "starting structures, relaxed by the learned potential PET-MAD-S 1.6 (72 atoms): 65 s on 4 vCPUs (AMD EPYC).", "r²SCAN+rVV10 relaxations in our DFT code, with searches for lower electronic states, 12 runs (72 to 73 atoms): 57 to 455 s each on 16 vCPUs (AMD EPYC).", "a search for resting places and paths, by the learned potential PET-MAD-S 1.6 (73 atoms): 1,351 s on 8 vCPUs (AMD EPYC).", "r²SCAN+rVV10 climbing elastic band in our DFT code, with a search for lower electronic states at its top, 4 runs (73 atoms): 864 to 1,623 s each on 16 vCPUs (AMD EPYC).", "single points in our DFT code, with searches for lower electronic states, by r²SCAN+rVV10, rev-vdW-DF2, RPBE, 4 runs (1 to 73 atoms): 49 to 480 s each on 16 vCPUs (AMD EPYC).", "HSE06+rVV10 single point in our DFT code, started from r²SCAN+rVV10's, with searches for lower electronic states, 4 runs (1 to 73 atoms): 19 to 61 s each on one H200.", "single points in our DFT code, with searches for lower electronic states, by r²SCAN+rVV10 (72 atoms): 116 s on 16 vCPUs (AMD EPYC).", "r²SCAN+rVV10 relaxation of the solid metal in our DFT code (1 atoms): 14 s on 8 vCPUs (AMD EPYC)."]}